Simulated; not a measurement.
{"formula": "MgSO4·5H2O", "space_group": "P-1", "property": "lattice thermal conductivity", "of": {"temperature_K": 300}, "method": {"name": "the phonons' Boltzmann equation with three-phonon, four-phonon and isotope scattering, and wave-like tunnelling between branches, on forces from r²SCAN+rVV10", "program": "The DFT code, phono3py 4.13 and FourPhonon 1.3, with our own scripts for the force constants", "known_error": "In our tests near 300 K, some in PBEsol, crystals that were too anharmonic for this method or had imaginary modes came out at 0.3 to 4 times the measured value."}, "notes": ["The crystal is taken as perfectly ordered, and any mixing of its elements on one kind of site, as in a solid solution, would usually lower the conductivity, and greatly if their masses differ widely.", "An element's sites are numbered in the order in which the structure lists them.", "Wavevectors q are in the reciprocal axes of the conventional cell.", "The remaining notes are on the crystal's structure and ground state.", "The gap in r²SCAN+rVV10 is typically 20 to 30% too narrow, by our tests."], "caution": "Some of these results are doubtful; see the notes after them.", "values": {"conductivity_W_per_m_K": null}, "structure": {"cell": {"a": 5.488, "b": 6.603, "c": 10.523, "alpha": 69.03, "beta": 82.24, "gamma": 78.84}, "sites": [["Mg", "1a", 0, 0, 0], ["Mg", "1b", 0, 0, 0.5], ["H", "2i", -0.0207, 0.4082, 0.348], ["H", "2i", 0.1946, 0.249, 0.5799], ["H", "2i", 0.1574, 0.8182, 0.7942], ["H", "2i", 0.2177, 0.3186, 0.9841], ["H", "2i", 0.2931, 0.6208, 0.6383], ["H", "2i", 0.2618, 0.3068, 0.8351], ["H", "2i", 0.1712, 0.4849, 0.1277], ["H", "2i", 0.4306, 0.0779, 0.5831], ["H", "2i", 0.2553, 0.2335, 0.2054], ["H", "2i", 0.3766, 0.7587, 0.8859], ["S", "2i", 0.2848, 0.7705, 0.2808], ["O", "2i", 0.1251, 0.7042, 0.6402], ["O", "2i", 0.1385, 0.294, 0.9134], ["O", "2i", 0.2753, 0.1393, 0.5389], ["O", "2i", 0.2162, 0.8532, 0.8657], ["O", "2i", 0.0903, 0.6323, 0.3426], ["O", "2i", 0.2475, 0.9502, 0.3415], ["O", "2i", 0.2725, 0.8749, 0.1318], ["O", "2i", 0.2964, 0.3584, 0.1264], ["O", "2i", 0.4657, 0.3572, 0.6903]], "relaxed_in": "r²SCAN+rVV10", "starting_structure": "a calculated one from the Materials Project"}, "ground_state": {"method": "r²SCAN+rVV10", "program": "dft", "energy_above_hull_meV_per_atom": 12, "magnetic_order": "none"}, "notes_on_the_results": {"notes": ["The conductivity isn't settled, since the calculation gives its phonons a mean width of 30.9% of their frequencies, counting none as over 100%, which is too wide for the method, whose limit is 8%. That width may be the method's error, since the crystal has stiff bonds, with phonons up to 3668 cm⁻¹, and where such bonds swing, as in a molecular ion, this method can overstate four-phonon scattering. Without four-phonon scattering, whose calculated rates are unsure once they are so high, the mean width would be 5.5%. The fitted force constants give no imaginary phonon.", "Much of the heat would pass by tunnelling between modes, which this method overestimates in a crystal of weakly bound layers, chains or molecules. The solution itself came to 1.50 W/(m K), as a mean over directions. That and the figures below may be far off, and count as no values. In our tests, crystals that were too anharmonic mostly came out at 0.4 to 0.9 times their measured conductivities, but CuI at 4 times. The force constants were fitted to the forces in 142 randomly displaced supercells, with Born charges found by perturbation theory with r²SCAN.", "By direction, the solution came to 1.53 W/(m K) along a, 1.48 along b and 1.51 along c, and its principal values are 1.19, 1.54 and 1.76. The lowest lies 44° from the normal to a and c. The lowest isn't settled, since much of it is tunnelling between modes, which this method overestimates across weakly bound layers or chains. The middle principal value, 1.54, may be too high, since 77% of it is tunnelling between modes, which this method overestimates across weakly bound chains or molecules.", "The heat capacity is 2.55 MJ/(m³ K). In displacements as large as classical thermal motion's, the cubic forces are 18% of the harmonic ones. The strongest bonds set that figure, which says little of a loosely held atom. Over all the modes, most of which carry little heat, the phonons' widths are on average 30.9% of their frequencies, and would be 5.5% without four-phonon scattering. Four-phonon collisions make 47% of the scattering of those that carry the heat.", "Half of the heat is carried by phonons below 48 cm⁻¹, and nine tenths below 132, in a spectrum that reaches 3668 and whose widest gap runs from 1706 to 3314. Half is carried by free paths of over 4.4 nm, in modes that hold 0.50% of the heat capacity. Half is carried by phonons that are faster than 2.5 km/s, and half by those that live longer than 1.4 ps. These medians follow whichever modes still carry the heat, so more scattering can raise them.", "By frequency, in steps of 25 cm⁻¹ from zero, the shares of the heat are 3, 52, 23, 8, 3, 2, 2, 1 and 1%, with 4% above 225. By branch, counted from the lowest at each wavevector, the first 6 carry 28, 34, 16, 4, 2 and 2%, and the other 120 together 14%.", "These are the 8 modes with the largest shares of the heat on this mesh of 105 wavevectors, each with its number of equivalent wavevectors, its frequency, speed and lifetime, and their joint share: branch 2 at q = (0, 1/5, 1/5), ×2, 37 cm⁻¹, 3.5 km/s, 3.4 ps, 5.2%; branch 1 at q = (0, 1/5, 1/5), ×2, 31 cm⁻¹, 2.8 km/s, 5.0 ps, 4.9%; branch 3 at q = (1/7, 0, 0), ×2, 49 cm⁻¹, 5.6 km/s, 1.5 ps, 4.6%; branch 2 at q = (0, 0, 1/3), ×2, 34 cm⁻¹, 2.9 km/s, 3.2 ps, 4.0%; branch 2 at q = (1/7, 1/5, 1/5), ×2, 38 cm⁻¹, 3.2 km/s, 3.0 ps, 3.6%; branch 3 at q = (0, 1/5, 1/5), ×2, 58 cm⁻¹, 4.5 km/s, 1.4 ps, 3.5%; branch 2 at q = (0, 1/5, −2/15), ×2, 34 cm⁻¹, 2.5 km/s, 3.8 ps, 3.3%; branch 1 at q = (1/7, 0, 0), ×2, 20 cm⁻¹, 2.3 km/s, 5.7 ps, 3.0%. The modes nearest Γ also stand for the longer waves that the mesh misses, so their shares, and those of the lowest frequencies, depend on the mesh. The four-phonon rates are sampled at random, so the lifetime and share of a mode that is scattered mostly that way can be far off.", "It would be 26% higher without four-phonon scattering, the same with one isotope of each element, and the same by relaxation times. Tunnelling between modes gives 78% of it, or 1.2 W/(m K), which is left out of the shares of the heat above. Our own correction for the longest sound waves, which phono3py's mesh samples poorly, gives 5% of the conductivity. In grains of 100 nm, whose walls scatter every phonon, it is 1.48 W/(m K), or 99% as much. That includes 1.2 W/(m K) of tunnelling, which was calculated again with the walls' scattering added to the modes' widths. Of the heat in those grains, tunnelling aside, half is carried below 49 cm⁻¹ and nine tenths below 140, and the lowest three branches carry 77%. Tunnelling isn't calculated again for the mean values without four-phonon scattering and with one isotope of each element, but is held at 1.2 W/(m K).", "By the fitted force constants, the lowest optical mode at Γ is 82 cm⁻¹, with 77% of its kinetic energy on O (15% on O7 and 14% on O3) and 19% on S; and the lowest mode of the waves that double the cell, at q = (0, 0, 1/2), is 45 cm⁻¹, with 72% of its kinetic energy on O (13% on O4 and 13% on O2) and 13% on S. A mode can be low because its atoms are heavy, so these shares needn't show which atom is held most loosely.", "At 300 K its phonons are strongly damped. Heat then also shifts their frequencies, which is left out, and can change the value by a third or more. The widths and the four-phonon share may be too high, and the conductivity too low, since the crystal has stiff bonds, with phonons up to 3668 cm⁻¹, and where such bonds swing, as in a molecular ion, this method can overstate four-phonon scattering. Hydrogen's zero-point motion is large, and its effect on the force constants is left out. In our test, r²SCAN gave LiH 1.5 times its measured conductivity, and NaH 3 times a pressed pellet's.", "A separate calculation of its harmonic spectrum, by frozen waves, found no imaginary mode at its own wavevectors.", "The remaining notes are on the crystal's structure and ground state.", "The crystal's relaxation moved far from the starting structure.", "Another structure of this formula, a measured one (COD 9007552) in space group P-1 too but with its atoms arranged differently, lies 11 meV per atom below the crystal."]}, "run_times": {"this_property": ["Drawing of randomly displaced supercells: 13 s on 4 vCPUs (Intel Xeon).", "r²SCAN+rVV10 single point, 146 runs: from 8 s (126 atoms, 4 k-points) to 51 s (210 atoms, 6 k-points) on 16 vCPUs, summing to 43 min.", "r²SCAN DFPT permittivity and Born charges with their ground state (42 atoms, 32 k-points, further k-points of its own for the field's response): 32 s on 16 vCPUs (Intel Xeon).", "phono3py and FourPhonon, phonon Boltzmann transport with three-phonon scattering and randomly sampled four-phonon processes, after a fit of force constants to given forces (42 atoms, 105 three-phonon q-points): 56 min on 16 vCPUs (Intel Xeon).", "Together these used 27 vCPU-hours."]}}